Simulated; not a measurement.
{"formula": "Pt2Ag13", "space_group": "P-1", "property": "Bader charges", "method": {"name": "r²SCAN, with Bader's analysis of the density", "program": "our DFT code", "known_error": "In our tests on over 100 crystals, our DFT code's and VASP's mean charges of an element differed by 0.01 e in the median, and by about 0.3 e at most, in perchlorates, where our DFT code's match a calculation with all the electrons."}, "notes": ["Sites are numbered by element in the order of the structure's list, and are given only where an element's atoms differ by 0.05 e or more.", "A Bader charge is not an oxidation state: in a salt it's usually smaller, and in an alloy it also counts how the atoms share the space.", "Our own script averages the atoms' charges, and gives any maximum of the density on a bond between two like atoms of a non-metal or metalloid to those atoms.", "Electrons between the atoms, as in an electride, count as an atom's unless the density has a maximum there.", "The values leave out spin–orbit coupling."], "values": {"mean_charges_e": {"Pt": -0.46, "Ag": 0.07}, "charges_of_unlike_sites_e": {"Ag1": 0.08, "Ag2": 0.08, "Ag3": 0.05, "Ag4": 0.08, "Ag5": 0.02, "Ag6": 0.11, "Ag7": 0.08}, "mean_basin_volumes_Å3": {"Pt": 19.4, "Ag": 16.5}}, "structure": {"cell": {"a": 4.988, "b": 7.044, "c": 7.626, "alpha": 72.39, "beta": 84.02, "gamma": 90.47}, "sites": [["Pt", "2i", 0.0653, 0.1294, 0.5999], ["Ag", "1a", 0, 0, 0], ["Ag", "2i", 0.1325, 0.2636, 0.2045], ["Ag", "2i", 0.199, 0.3952, 0.8], ["Ag", "2i", 0.2627, 0.5308, 0.4017], ["Ag", "2i", 0.333, 0.6637, 0.999], ["Ag", "2i", 0.3984, 0.8001, 0.5975], ["Ag", "2i", 0.4672, 0.9316, 0.2016]], "relaxed_in": "r²SCAN", "starting_structure": "a calculated one from the Alexandria database"}, "ground_state": {"method": "r²SCAN", "program": "our DFT code", "energy_above_hull_meV_per_atom": 10, "magnetic_order": "none"}, "run_times": {"this_property": ["Our DFT code, r²SCAN single point with Bader charges (15 atoms, 360 k-points): 38 s on 16 vCPUs (Intel Xeon)."]}}